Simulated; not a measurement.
{"material": "LaSi₂ on H-terminated diamond(111)", "family": "contacts to diamond", "design": {"semiconductor": "diamond", "face": "(111)", "contact": "LaSi2", "termination": "H"}, "name": "LaSi₂ on H-terminated diamond(111)", "semiconductor": "diamond", "semiconductor_face": "(111)", "contact": "LaSi2", "contact_structure": "ThSi₂ type", "contact_space_group": "I4_1/amd", "spin": "none, so any magnetic order is left out", "terminating_element": "H", "segregated_element": null, "method": "Periodic cells of alternating semiconductor and contact, each with two interfaces and its own orientation of the contact, which takes the strain. The learned potential PET-MAD chose each cell's endings and arrangement. Our DFT code then relaxed all but the semiconductor's middle in r²SCAN (PAW, 480 eV). A barrier joins r²SCAN's Fermi level to the bulk's HSE06 band edges through the electrostatic potential in that middle, with spin–orbit coupling in the valence edge. It and the interface energy are means of the cell's two interfaces. The interface energy is against the bulk semiconductor and the strained contact, whose strain energy is the learned potential's, at the chemical potentials given, which are in the middle of any range that is left free, and against the pure element for any added atoms. That with no reservoir has each cell at the potentials that favour it least, of those that the two crystals allow. A relaxation has settled once its forces are under 0.12 eV/Å and the next step promises under 0.03 eV, or once they are under 0.35 eV/Å and two steps have gained under 0.03 eV.", "check_against_measurements": {"summary": "This method failed its comparison with measurements on such contacts. Against published hole barriers of 38 contacts on bare or terminated diamond, it was 0.62 eV off (root mean square), and 0.31 eV too high on average. The difference between two contacts or terminations was 0.66 eV off, which ties with the 0.67 eV of predicting none. Compounds and interface energies are unchecked. That comparison came before terminated faces were made to keep their order, and a rerun of most of those cases was no better. The calculated gap is 5.30 eV, against a measured 5.47 (as quoted by Baumann and Nemanich, Journal of Applied Physics 83, 2072, 1998). So these values are this method's, and aren't known to be a real contact's.", "properties": {}}, "notes": ["with one cell, the barrier is that of the arrangement found, and another search could give a different one", "the interface energy includes the added atoms' binding, against their own gas or crystal, so it can be negative", "every interface is clean and at 0 K; the search lets the outer 3 to 4 Å of each crystal mix, which for a reactive metal can take up most or all of the contact, as that may be only 11 Å thick", "the search is short and can miss the lowest arrangement, and the barriers have no image lowering or band bending", "the k-mesh is shifted to leave out the zone's centre, so states at a band's very edge aren't sampled; a negative barrier means that the Fermi level lies in the band, and its size is rough", "VASP supplied the band edges' small steps from the k-mesh to the true extrema, and the spin–orbit shift", "each face has one terminating atom for each of its outer atoms, and the search favoured arrangements that keep that layer on it under the contact"], "electron_barrier_eV": 2.4, "hole_barrier_eV": 2.9, "hse06_band_gap_eV": 5.3, "interface_energy_J_per_m2": -0.35, "interface_energy_with_no_reservoir_J_per_m2": 0.11, "values_are": "means over the cells", "cells_without_a_result": 0, "barrier_standard_error_eV": 0.14, "barrier_standard_error_is": "from the 0.14 eV by which such a contact's cells usually scatter", "chemical_potentials_against_the_elements_eV": {"C": 0.0, "La": -1.06, "Si": -0.53}, "cells": [{"contact_face": "(001)", "contact_strains_percent": [-0.4, -4.1], "area_angstrom2": 54.9, "formula": "C180H20La18Si30", "electron_barrier_eV": 2.4, "hole_barrier_eV": 2.9, "interface_energy_J_per_m2": -0.35, "k_mesh": [6, 2, 1], "largest_force_eV_per_angstrom": 0.324, "relaxation_settled": true, "thickest_mixed_layer_angstrom": 0.0, "contact_atoms": 48, "contact_atoms_over_3.6_angstrom_from_the_semiconductors": 48, "structure_from_the_learned_potential": {"lattice_angstrom": [[0.0, 4.361, 0.0], [-12.589, 0.0, 0.0], [1.207, 2.174, 41.352]], "species": ["Si", "Si", "Si", "Si", "Si", "Si", "La", "La", "La", "H", "H", "H", "H", "H", "H", "H", "H", "H", "H", "C", "C", "C", "C", "C", "C", "C", "C", "C", "C", "C", "C", "C", "C", "C", "C", "C", "C", "C", "C", "C", "C", "C", "C", "C", "C", "C", "C", "C", "C", "C", "C", "C", "C", "C", "C", "C", "C", "C", "C", "C", "C", "C", "C", "C", "C", "C", "C", "C", "C", "C", "C", "C", "C", "C", "C", "C", "C", "C", "C", "C", "C", "C", "C", "C", "C", "C", "C", "C", "C", "C", "C", "C", "C", "C", "C", "C", "C", "C", "C", "C", "C", "C", "C", "C", "C", "C", "C", "C", "C", "C", "C", "C", "C", "C", "C", "C", "C", "C", "C", "C", "C", "C", "C", "C", "C", "C", "C", "C", "C", "C", "C", "C", "C", "C", "C", "C", "C", "C", "C", "C", "C", "C", "C", "C", "C", "C", "C", "C", "C", "C", "C", "C", "C", "C", "C", "C", "C", "C", "C", "C", "C", "C", "C", "C", "C", "C", "C", "C", "C", "C", "C", "C", "C", "C", "C", "C", "C", "C", "C", "C", "C", "C", "C", "C", "C", "C", "C", "C", "C", "C", "C", "C", "C", "C", "C", "C", "C", "C", "C", "H", "H", "H", "H", "H", "H", "H", "H", "H", "H", "La", "La", "La", "Si", "Si", "Si", "Si", "Si", "Si", "La", "La", "La", "Si", "Si", "Si", "Si", "Si", "Si", "La", "La", "La", "Si", "Si", "Si", "Si", "Si", "Si", "La", "La", "La", "Si", "Si", "Si", "Si", "Si", "Si", "La", "La", "La"], "cartesian_positions_angstrom": [[-11.933, 4.023, -14.253], [-7.736, 4.021, -14.248], [-3.543, 4.026, -14.251], [-9.83, 4.023, -12.979], [-1.444, 4.021, -12.983], [-5.637, 4.023, -12.976], [-11.932, 1.844, -12.151], [-7.737, 1.84, -12.137], [-3.532, 1.849, -12.143], [-10.068, 2.905, -9.555], [-8.826, 0.712, -9.553], [-1.273, 0.721, -9.553], [-6.284, 0.713, -9.549], [-2.503, 2.923, -9.559], [-5.048, 2.915, -9.558], [-11.311, 0.706, -9.55], [-7.548, 2.928, -9.549], [-0.016, 2.924, -9.551], [-3.791, 0.703, -9.552], [-10.076, 2.902, -8.444], [-1.266, 0.726, -8.442], [-6.297, 0.723, -8.438], [-8.816, 0.722, -8.441], [-5.037, 2.906, -8.446], [-2.52, 2.906, -8.446], [-11.333, 0.724, -8.436], [-7.558, 2.906, -8.435], [-0.003, 2.904, -8.437], [-3.784, 0.725, -8.438], [-7.557, 1.45, -7.963], [-8.819, 3.63, -7.961], [-10.074, 1.45, -7.96], [-1.262, 3.632, -7.965], [-11.332, 3.63, -7.964], [-3.778, 3.631, -7.965], [-2.524, 1.454, -7.965], [-0.005, 1.45, -7.963], [-5.041, 1.455, -7.961], [-6.296, 3.63, -7.964], [-10.074, 1.448, -6.413], [-7.554, 1.454, -6.413], [-8.812, 3.628, -6.413], [-1.264, 3.634, -6.417], [-3.78, 3.632, -6.418], [-11.336, 3.631, -6.415], [-5.039, 1.453, -6.414], [-0.0, 1.452, -6.415], [-6.297, 3.635, -6.414], [-2.519, 1.454, -6.416], [-1.259, 2.179, -5.907], [-6.296, 2.181, -5.904], [-3.779, 2.179, -5.906], [-0.005, -0.0, -5.904], [-7.557, 4.361, -5.905], [-8.816, 2.174, -5.903], [-10.073, 4.354, -5.906], [-2.523, -0.001, -5.907], [-5.037, -0.0, -5.906], [-11.331, 2.178, -5.905], [-6.296, 2.181, -4.362], [-3.781, 2.178, -4.366], [-1.26, 2.181, -4.366], [-5.035, -0.0, -4.365], [-8.811, 2.181, -4.362], [-0.003, 0.003, -4.363], [-10.073, -0.005, -4.363], [-7.557, 0.003, -4.363], [-2.518, -0.006, -4.365], [-11.335, 2.179, -4.364], [-3.775, 0.725, -3.852], [-5.037, 2.907, -3.852], [-1.263, 0.728, -3.852], [-2.522, 2.901, -3.852], [-11.33, 0.726, -3.852], [-0.002, 2.91, -3.852], [-8.817, 0.728, -3.852], [-10.074, 2.901, -3.853], [-6.294, 0.726, -3.854], [-7.554, 2.91, -3.852], [-3.777, 0.727, -2.313], [-5.036, 2.907, -2.313], [-1.259, 0.727, -2.313], [-2.518, 2.907, -2.313], [-11.33, 0.727, -2.313], [0.0, 2.907, -2.313], [-8.812, 0.727, -2.313], [-10.071, 2.907, -2.313], [-6.294, 0.727, -2.313], [-7.553, 2.907, -2.313], [-2.518, 1.454, -1.799], [-3.777, 3.634, -1.799], [0.0, 1.454, -1.799], [-1.259, 3.634, -1.799], [-10.071, 1.454, -1.799], [-11.33, 3.634, -1.799], [-7.553, 1.454, -1.799], [-8.812, 3.634, -1.799], [-5.036, 1.454, -1.799], [-6.294, 3.634, -1.799], [-2.518, 1.454, -0.257], [-3.777, 3.634, -0.257], [0.0, 1.454, -0.257], [-1.259, 3.634, -0.257], [-10.071, 1.454, -0.257], [-11.33, 3.634, -0.257], [-7.553, 1.454, -0.257], [-8.812, 3.634, -0.257], [-5.036, 1.454, -0.257], [-6.294, 3.634, -0.257], [-1.259, 2.18, 0.257], [-2.518, 4.361, 0.257], [-11.33, 2.18, 0.257], [0.0, 4.361, 0.257], [-8.812, 2.18, 0.257], [-10.071, 4.361, 0.257], [-6.294, 2.18, 0.257], [-7.553, 4.361, 0.257], [-3.777, 2.18, 0.257], [-5.036, 4.361, 0.257], [-1.259, 2.18, 1.799], [-2.518, 4.361, 1.799], [-11.33, 2.18, 1.799], [0.0, 4.361, 1.799], [-8.812, 2.18, 1.799], [-10.071, 4.361, 1.799], [-6.294, 2.18, 1.799], [-7.553, 4.361, 1.799], [-3.777, 2.18, 1.799], [-5.036, 4.361, 1.799], [0.0, 2.907, 2.313], [-1.259, 0.727, 2.313], [-10.071, 2.907, 2.313], [-11.33, 0.727, 2.313], [-7.553, 2.907, 2.313], [-8.812, 0.727, 2.313], [-5.036, 2.907, 2.313], [-6.294, 0.727, 2.313], [-2.518, 2.907, 2.313], [-3.777, 0.727, 2.313], [-0.0, 2.906, 3.853], [-1.258, 0.721, 3.852], [-10.07, 2.91, 3.854], [-11.329, 0.725, 3.85], [-7.548, 2.909, 3.855], [-8.812, 0.723, 3.851], [-5.036, 2.907, 3.853], [-6.294, 0.727, 3.85], [-2.52, 2.902, 3.853], [-3.775, 0.726, 3.852], [-10.071, 1.453, 4.365], [-7.554, 1.452, 4.364], [-8.809, 3.632, 4.37], [-11.332, 3.634, 4.368], [0.0, 1.451, 4.363], [-5.034, 1.452, 4.366], [-6.29, 3.638, 4.365], [-1.261, 3.63, 4.366], [-2.515, 1.448, 4.366], [-3.776, 3.633, 4.366], [-10.074, 1.452, 5.907], [-11.325, 3.633, 5.909], [-5.036, 1.448, 5.909], [-8.811, 3.631, 5.91], [0.002, 1.449, 5.906], [-7.553, 1.457, 5.907], [-6.3, 3.632, 5.906], [-2.517, 1.451, 5.906], [-1.257, 3.631, 5.908], [-3.778, 3.631, 5.908], [-11.33, 2.18, 6.421], [-6.293, 2.179, 6.42], [-8.816, 2.178, 6.418], [-10.067, 4.361, 6.42], [-1.258, 2.176, 6.419], [-2.517, 4.358, 6.416], [0.003, 4.356, 6.421], [-5.038, 4.355, 6.419], [-3.776, 2.177, 6.418], [-7.556, 4.364, 6.421], [-6.293, 2.171, 7.967], [-2.517, 4.357, 7.964], [-3.777, 2.178, 7.968], [-11.328, 2.178, 7.968], [-10.071, -0.003, 7.967], [-8.811, 2.179, 7.967], [-1.262, 2.179, 7.968], [-5.039, 4.36, 7.969], [-7.554, 4.354, 7.97], [0.004, 4.358, 7.971], [-3.776, 0.722, 8.439], [-5.037, 2.906, 8.441], [-10.07, 2.905, 8.45], [-8.812, 0.724, 8.438], [-1.258, 0.722, 8.44], [-6.299, 0.72, 8.452], [-11.327, 0.724, 8.448], [-12.589, 2.903, 8.442], [-2.52, 2.907, 8.454], [-7.55, 2.901, 8.447], [-3.756, 0.734, 9.552], [-10.076, 2.897, 9.561], [-5.046, 2.885, 9.554], [-6.297, 0.731, 9.563], [-1.272, 0.734, 9.552], [-11.31, 0.729, 9.559], [-8.816, 0.747, 9.552], [-2.521, 2.901, 9.565], [-7.544, 2.892, 9.559], [-12.585, 2.877, 9.556], [-8.626, 3.997, 12.115], [-0.24, 4.011, 12.113], [-4.434, 4.007, 12.125], [-10.726, 1.82, 12.951], [-6.535, 1.821, 12.955], [-2.33, 1.821, 12.954], [-4.432, 1.827, 14.229], [-0.234, 1.829, 14.226], [-8.629, 1.821, 14.227], [-6.528, 4.003, 15.404], [-2.33, 4.006, 15.404], [-10.723, 4.004, 15.401], [-8.629, 1.822, 16.605], [-4.432, 1.822, 16.607], [-0.235, 1.823, 16.605], [-8.623, 4.004, 17.715], [-4.426, 4.005, 17.715], [-0.229, 4.005, 17.714], [-10.727, 1.829, 18.919], [-6.531, 1.828, 18.919], [-2.334, 1.829, 18.919], [-8.63, 4.008, 20.075], [-4.434, 4.008, 20.076], [-0.237, 4.008, 20.075], [-10.728, 4.013, 21.252], [-6.532, 4.013, 21.252], [-2.336, 4.013, 21.252], [-8.626, 1.831, 22.412], [-4.431, 1.831, 22.412], [-0.235, 1.831, 22.411], [-10.725, 4.011, 23.613], [-6.529, 4.01, 23.614], [-2.334, 4.011, 23.614], [-10.724, 1.832, 24.72], [-6.528, 1.832, 24.724], [-2.334, 1.833, 24.722], [-0.238, 4.016, 25.922], [-8.629, 4.015, 25.924], [-4.434, 4.016, 25.927]]}, "structure_relaxed_in_r2scan": {"lattice_angstrom": [[0.0, 4.361, 0.0], [-12.589, 0.0, 0.0], [1.217, 2.189, 41.572]], "species": ["Si", "Si", "Si", "Si", "Si", "Si", "La", "La", "La", "H", "H", "H", "H", "H", "H", "H", "H", "H", "H", "C", "C", "C", "C", "C", "C", "C", "C", "C", "C", "C", "C", "C", "C", "C", "C", "C", "C", "C", "C", "C", "C", "C", "C", "C", "C", "C", "C", "C", "C", "C", "C", "C", "C", "C", "C", "C", "C", "C", "C", "C", "C", "C", "C", "C", "C", "C", "C", "C", "C", "C", "C", "C", "C", "C", "C", "C", "C", "C", "C", "C", "C", "C", "C", "C", "C", "C", "C", "C", "C", "C", "C", "C", "C", "C", "C", "C", "C", "C", "C", "C", "C", "C", "C", "C", "C", "C", "C", "C", "C", "C", "C", "C", "C", "C", "C", "C", "C", "C", "C", "C", "C", "C", "C", "C", "C", "C", "C", "C", "C", "C", "C", "C", "C", "C", "C", "C", "C", "C", "C", "C", "C", "C", "C", "C", "C", "C", "C", "C", "C", "C", "C", "C", "C", "C", "C", "C", "C", "C", "C", "C", "C", "C", "C", "C", "C", "C", "C", "C", "C", "C", "C", "C", "C", "C", "C", "C", "C", "C", "C", "C", "C", "C", "C", "C", "C", "C", "C", "C", "C", "C", "C", "C", "C", "C", "C", "C", "C", "C", "C", "H", "H", "H", "H", "H", "H", "H", "H", "H", "H", "La", "La", "La", "Si", "Si", "Si", "Si", "Si", "Si", "La", "La", "La", "Si", "Si", "Si", "Si", "Si", "Si", "La", "La", "La", "Si", "Si", "Si", "Si", "Si", "Si", "La", "La", "La", "Si", "Si", "Si", "Si", "Si", "Si", "La", "La", "La"], "cartesian_positions_angstrom": [[-11.945, 4.006, -14.489], [-7.749, 4.003, -14.488], [-3.553, 4.008, -14.488], [-9.848, 4.006, -13.233], [-1.453, 4.008, -13.234], [-5.652, 4.006, -13.23], [-11.945, 1.826, -12.414], [-7.749, 1.821, -12.416], [-3.553, 1.829, -12.416], [-10.078, 2.911, -9.565], [-8.826, 0.718, -9.565], [-1.267, 0.715, -9.565], [-6.29, 0.716, -9.567], [-2.511, 2.914, -9.565], [-5.054, 2.907, -9.566], [-11.326, 0.71, -9.562], [-7.556, 2.92, -9.562], [-0.012, 2.916, -9.561], [-3.786, 0.706, -9.555], [-10.077, 2.906, -8.459], [-1.265, 0.724, -8.46], [-6.3, 0.726, -8.461], [-8.818, 0.725, -8.459], [-5.042, 2.902, -8.46], [-2.522, 2.902, -8.459], [-11.336, 0.725, -8.456], [-7.56, 2.907, -8.456], [-0.006, 2.902, -8.455], [-3.781, 0.72, -8.448], [-7.559, 1.451, -7.977], [-8.82, 3.635, -7.972], [-10.076, 1.452, -7.974], [-1.265, 3.632, -7.971], [-11.335, 3.632, -7.973], [-3.783, 3.624, -7.972], [-2.521, 1.449, -7.97], [-0.008, 1.447, -7.971], [-5.041, 1.45, -7.972], [-6.298, 3.633, -7.974], [-10.075, 1.453, -6.423], [-7.561, 1.449, -6.426], [-8.818, 3.63, -6.424], [-1.263, 3.627, -6.421], [-3.782, 3.629, -6.422], [-11.332, 3.63, -6.422], [-5.043, 1.451, -6.421], [-0.002, 1.45, -6.421], [-6.301, 3.627, -6.424], [-2.523, 1.452, -6.418], [-1.26, 2.174, -5.909], [-6.304, 2.174, -5.909], [-3.783, 2.176, -5.908], [-0.004, -0.005, -5.91], [-7.559, 4.356, -5.912], [-8.817, 2.178, -5.912], [-10.074, 4.359, -5.91], [-2.522, -0.005, -5.912], [-5.042, -0.004, -5.912], [-11.334, 2.178, -5.909], [-6.299, 2.181, -4.368], [-3.781, 2.179, -4.367], [-1.259, 2.182, -4.368], [-5.038, -0.002, -4.372], [-8.817, 2.179, -4.373], [-0.0, 0.001, -4.368], [-10.073, -0.002, -4.369], [-7.558, -0.001, -4.371], [-2.519, -0.001, -4.37], [-11.331, 2.18, -4.368], [-3.779, 0.725, -3.856], [-5.04, 2.907, -3.854], [-1.261, 0.727, -3.857], [-2.521, 2.906, -3.855], [-11.33, 0.727, -3.856], [-0.0, 2.908, -3.855], [-8.815, 0.727, -3.856], [-10.073, 2.906, -3.854], [-6.298, 0.725, -3.858], [-7.56, 2.906, -3.856], [-3.777, 0.727, -2.313], [-5.036, 2.907, -2.313], [-1.259, 0.727, -2.313], [-2.518, 2.907, -2.313], [-11.33, 0.727, -2.313], [0.0, 2.907, -2.313], [-8.812, 0.727, -2.313], [-10.071, 2.907, -2.313], [-6.294, 0.727, -2.313], [-7.553, 2.907, -2.313], [-2.518, 1.454, -1.799], [-3.777, 3.634, -1.799], [0.0, 1.454, -1.799], [-1.259, 3.634, -1.799], [-10.071, 1.454, -1.799], [-11.33, 3.634, -1.799], [-7.553, 1.454, -1.799], [-8.812, 3.634, -1.799], [-5.036, 1.454, -1.799], [-6.294, 3.634, -1.799], [-2.518, 1.454, -0.257], [-3.777, 3.634, -0.257], [0.0, 1.454, -0.257], [-1.259, 3.634, -0.257], [-10.071, 1.454, -0.257], [-11.33, 3.634, -0.257], [-7.553, 1.454, -0.257], [-8.812, 3.634, -0.257], [-5.036, 1.454, -0.257], [-6.294, 3.634, -0.257], [-1.259, 2.18, 0.257], [-2.518, 4.361, 0.257], [-11.33, 2.18, 0.257], [0.0, 4.361, 0.257], [-8.812, 2.18, 0.257], [-10.071, 4.361, 0.257], [-6.294, 2.18, 0.257], [-7.553, 4.361, 0.257], [-3.777, 2.18, 0.257], [-5.036, 4.361, 0.257], [-1.259, 2.18, 1.799], [-2.518, 4.361, 1.799], [-11.33, 2.18, 1.799], [0.0, 4.361, 1.799], [-8.812, 2.18, 1.799], [-10.071, 4.361, 1.799], [-6.294, 2.18, 1.799], [-7.553, 4.361, 1.799], [-3.777, 2.18, 1.799], [-5.036, 4.361, 1.799], [0.0, 2.907, 2.313], [-1.259, 0.727, 2.313], [-10.071, 2.907, 2.313], [-11.33, 0.727, 2.313], [-7.553, 2.907, 2.313], [-8.812, 0.727, 2.313], [-5.036, 2.907, 2.313], [-6.294, 0.727, 2.313], [-2.518, 2.907, 2.313], [-3.777, 0.727, 2.313], [0.0, 2.907, 3.853], [-1.259, 0.727, 3.854], [-10.074, 2.907, 3.854], [-11.331, 0.725, 3.852], [-7.55, 2.904, 3.855], [-8.812, 0.726, 3.854], [-5.036, 2.905, 3.853], [-6.292, 0.721, 3.853], [-2.518, 2.906, 3.854], [-3.775, 0.728, 3.853], [-10.073, 1.453, 4.366], [-7.549, 1.449, 4.366], [-8.811, 3.632, 4.366], [-11.333, 3.635, 4.367], [0.0, 1.454, 4.366], [-5.036, 1.452, 4.366], [-6.292, 3.631, 4.369], [-1.258, 3.633, 4.368], [-2.517, 1.453, 4.371], [-3.778, 3.634, 4.367], [-10.074, 1.451, 5.909], [-11.335, 3.626, 5.905], [-5.034, 1.445, 5.907], [-8.814, 3.632, 5.907], [-0.005, 1.448, 5.907], [-7.555, 1.449, 5.908], [-6.295, 3.622, 5.906], [-2.52, 1.448, 5.91], [-1.262, 3.627, 5.908], [-3.778, 3.625, 5.907], [-11.336, 2.175, 6.42], [-6.293, 2.172, 6.418], [-8.813, 2.18, 6.422], [-10.077, 4.353, 6.418], [-1.263, 2.177, 6.421], [-2.52, 4.353, 6.418], [-0.004, 4.352, 6.42], [-5.039, 4.35, 6.417], [-3.777, 2.176, 6.423], [-7.55, 4.353, 6.418], [-6.295, 2.171, 7.966], [-2.52, 4.35, 7.972], [-3.776, 2.172, 7.972], [-11.329, 2.173, 7.969], [-10.072, -0.003, 7.974], [-8.812, 2.179, 7.972], [-1.264, 2.172, 7.97], [-5.039, 4.356, 7.974], [-7.552, 4.357, 7.975], [-0.001, 4.354, 7.976], [-3.776, 0.72, 8.458], [-5.035, 2.9, 8.455], [-10.071, 2.903, 8.452], [-8.813, 0.726, 8.458], [-1.262, 0.716, 8.455], [-6.294, 0.722, 8.456], [-11.331, 0.721, 8.456], [-12.592, 2.897, 8.452], [-2.52, 2.899, 8.457], [-7.552, 2.902, 8.452], [-3.762, 0.725, 9.565], [-10.074, 2.896, 9.559], [-5.04, 2.89, 9.563], [-6.298, 0.731, 9.56], [-1.27, 0.722, 9.562], [-11.318, 0.727, 9.561], [-8.817, 0.729, 9.565], [-2.521, 2.895, 9.563], [-7.555, 2.896, 9.559], [-12.588, 2.887, 9.56], [-8.63, 4.008, 12.282], [-0.237, 4.016, 12.276], [-4.435, 4.014, 12.278], [-10.73, 1.831, 13.096], [-6.531, 1.831, 13.1], [-2.337, 1.832, 13.094], [-4.433, 1.833, 14.352], [-0.238, 1.835, 14.35], [-8.631, 1.829, 14.353], [-6.532, 4.012, 15.524], [-2.336, 4.014, 15.522], [-10.729, 4.012, 15.523], [-8.63, 1.832, 16.737], [-4.433, 1.833, 16.736], [-0.238, 1.833, 16.735], [-8.631, 4.014, 17.782], [-4.434, 4.014, 17.781], [-0.239, 4.013, 17.781], [-10.729, 1.834, 19.002], [-6.532, 1.833, 19.003], [-2.336, 1.834, 19.002], [-8.63, 4.015, 20.134], [-4.434, 4.015, 20.134], [-0.238, 4.015, 20.134], [-10.729, 4.013, 21.294], [-6.532, 4.013, 21.294], [-2.336, 4.014, 21.294], [-8.63, 1.834, 22.426], [-4.434, 1.834, 22.426], [-0.238, 1.834, 22.426], [-10.729, 4.015, 23.648], [-6.533, 4.015, 23.649], [-2.336, 4.015, 23.648], [-10.728, 1.835, 24.694], [-6.532, 1.834, 24.694], [-2.336, 1.835, 24.694], [-0.238, 4.016, 25.908], [-8.63, 4.014, 25.908], [-4.434, 4.015, 25.909]]}}], "notes_on_the_results": {"notes": ["the search could add or remove atoms at the chemical potentials given, as if from a reservoir, and the interface energy includes what that gained; had the two crystals been their only source, with pure elements left over, the same cells would give 0.11 J/m², or less if those elements reacted in turn"]}, "run_times": ["structure search with the learned potential PET-MAD (248 atoms): 1,393 s on 16 vCPUs (Intel Xeon).", "r²SCAN relaxation in our DFT code (248 atoms): 737 s on 16 vCPUs (Intel Xeon).", "r²SCAN single point in our DFT code (248 atoms): 705 s on 16 vCPUs (Intel Xeon)."]}